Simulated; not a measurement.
{"step": "CH3C(CH)NC* + O* → CH3C(C)NC* + OH*", "face": "Ni(111)", "about": "Part of a network of reactions for the thermal atomic layer deposition of Ni on itself. The slab was cut from the crystal at rev-vdW-DF2's lattice (a = 3.497 Å), and is 6.1 Å thick, with its lowest 50% of atoms held. It's a magnet in rev-vdW-DF2, with up to 0.7 μB on an atom, and the learned potentials that proposed its structures take no spin. In rev-vdW-DF2's tests of this slab with Cl, CO and an adatom, a finer k-mesh than the energies' moved an energy of adsorption by up to 0.01 eV (0.8%), a wider cell (where the site was the same) by 0.007 eV (0.4%), and more held layers by 0.01 eV (0.6%), where the percentages are of those energies' mean size. r²SCAN+rVV10 makes the clean slab a stronger magnet than rev-vdW-DF2 does (0.81 μB an atom against 0.65), and can stand apart on it: counted from CH₄ and H₂, it puts a C atom 0.48 eV higher, against at most 0.13 on the pure metals without spin.", "method": "Plane-wave PAW DFT in our DFT code. rev-vdW-DF2 made the structures and vibrations, from starts that learned potentials proposed, and r²SCAN+rVV10, optB88-vdW and RPBE are single points on those structures. optB88-vdW is close kin to rev-vdW-DF2, so their agreement shows little, and RPBE has no dispersion, so it binds large fragments too weakly. A star marks what is adsorbed. Each fragment is alone in its cell on a clean face, where a film that grows is crowded and rough. Energies are electronic, with no zero-point energy unless they say so. The slab is Ni64, with its lowest 32 atoms held, in a cell of 0.85 nm² by 25 Å, with a dipole correction. Its k-mesh is 2×2 shifted for structures and 3×3 shifted for energies, which are extrapolated from a Gaussian smearing of 0.2 eV. Each energy had a search for lower electronic states. rev-vdW-DF2's also tested for a magnet, and the other methods have spin only where it found one. Wavenumbers are with the slab held still, so by the reduced mass the stretch of a bond to one of its atoms is too low, by up to about half where that atom is much the lighter. Reactants and products are each at their lowest found, and apart, from runs that aren't among those timed here. Atoms count as bonded within 1.22 times the sum of their covalent radii plus 0.1 Å, and hollows of different stacking aren't told apart.", "search": "The learned potential PET-MAD began 18 scans and 40 guesses with the bonds half made, and refined the lowest, which it also tried at 24 other places. Another learned potential climbed from 32 copies of the lowest tops. DFT tried 3 of the lowest paths, and a lower one may exist. Moves between sites and conformers are taken to be faster than the step. One calculator jumped between all these structures, which is the likely cause of any warning on its trajectory's energy.", "known_errors": ["Against 15 barriers of small molecules on Ru, Rh, Ir and NiAl, derived from measurements (three are those of functionals that match molecular beams, one of them RPBE), the mean absolute error was 0.41 eV (46% of the mean size) in rev-vdW-DF2, 0.50 (55%) in r²SCAN+rVV10, 0.35 (39%) in optB88-vdW and 0.16 (18%) in RPBE. On average rev-vdW-DF2 put the 7 from the gas 0.56 eV (77%) too low, the 5 splittings on the surface 0.29 eV (31%) too low and the 3 recombinations 0.28 eV (22%) too high. In rev-vdW-DF2, 29 differences between them of over 0.2 eV (0.87 on average) were 58% off, and 86% had the right sign. So rev-vdW-DF2 missed our pass mark (0.2 eV and 25%, with differences under 50% off and 85% right in sign). RPBE met it. Trends between faces are barely tested. No measured case had a halogen, a precursor or a large ligand, or was on Mo or a silicide.", "A random 162 steps were searched again on PET-MAD alone, about three times as hard and from another seed. In rev-vdW-DF2 its top was over 0.1 eV lower (about 14% of a typical barrier) in 24, and that much higher in 11. Only 10 of the lower ones were converged saddles that lead to the products, and those were at most 0.5 eV lower.", "As a test of the program alone, VASP made r²SCAN+rVV10 single points on the same structures for 1099 steps of smaller fragments without spin. Its barriers differed from our DFT code's by a mean 0.004 eV (0.6% of their mean size), and by at most 0.03."], "outcome": "The top is a saddle that was converged on DFT's forces, with a negative curvature along its mode. DFT relaxations from its two sides gave the structures before and after it. Those could stop at 0.05 eV/Å, so either may be a shelf and no true minimum.", "top_above_the_reactants_eV": {"rev-vdW-DF2": 1.2, "r²SCAN+rVV10": 1.2, "optB88-vdW": 1.23, "RPBE": 1.22, "range": "0.03 eV, 2% of their mean size (0.03 eV without RPBE)"}, "reaction_energy_eV": {"rev-vdW-DF2": -0.05, "r²SCAN+rVV10": -0.07, "optB88-vdW": -0.06, "RPBE": -0.04, "range": "0.03 eV, of values near zero (0.02 eV without RPBE)", "signs": "agree"}, "rates": {"about": "By transition-state theory, at kT/h over the highest in free energy of the top and the two sides, with no tunnelling, diffusion or count of equivalent paths. Where two fragments meet, a constant is per site, and is to be multiplied by both coverages. The adsorbate's atoms vibrate harmonically on a rigid slab, with imaginary modes and those under 50 cm⁻¹ raised to that, which understates the entropy of what is loosely bound.", "°C": [200, 300, 400], "forward": {"rev-vdW-DF2_zero_point_change_to_the_top_eV": -0.14, "rev-vdW-DF2_prefactor_over_the_top_at_300_°C_per_s": "1.1e+13", "log10_rate_constant_per_s": {"rev-vdW-DF2": [1.7, 3.7, 5.2], "r²SCAN+rVV10": [1.7, 3.7, 5.2], "optB88-vdW": [1.4, 3.5, 5.0], "RPBE": [1.5, 3.6, 5.1], "range": [0.3, 0.2, 0.2], "range_without_RPBE": [0.3, 0.2, 0.2]}}, "backward": {"rev-vdW-DF2_zero_point_change_to_the_top_eV": -0.16, "rev-vdW-DF2_prefactor_over_the_top_at_300_°C_per_s": "1.2e+13", "log10_rate_constant_per_s": {"rev-vdW-DF2": [1.4, 3.5, 5.0], "r²SCAN+rVV10": [1.1, 3.2, 4.7], "optB88-vdW": [1.0, 3.1, 4.6], "RPBE": [1.3, 3.4, 4.9], "range": [0.4, 0.4, 0.4], "range_without_RPBE": [0.4, 0.4, 0.4]}}}, "in_rev-vdW-DF2": {"apart": {"CH3C(CH)NC*": "C to 3 Ni (×2); H to 1 Ni", "O*": "O to 3 Ni", "CH3C(C)NC*": "C to 3 Ni (×2)", "OH*": "O to 3 Ni"}, "along_the_path": {"before": {"eV_against_the_top_on_the_structures_mesh": -1.18, "parting_C4–H5_Å": 1.15, "forming_H5–O10_Å": 3.18, "bonded": "C to 3 Ni (×2); H to 1 Ni; O to 3 Ni"}, "top": {"eV_against_the_top_on_the_structures_mesh": 0.0, "parting_C4–H5_Å": 1.45, "forming_H5–O10_Å": 1.28, "bonded": "C to 3 Ni (×2); H to 1 Ni; O to 3 Ni"}, "after": {"eV_against_the_top_on_the_structures_mesh": -1.06, "parting_C4–H5_Å": 4.11, "forming_H5–O10_Å": 0.97, "bonded": "C to 3 Ni (×2); O to 3 Ni"}}, "at_the_top": {"bonds_to_the_slab_Å": {"C1–Ni(s)": [1.88, 1.89, 1.95], "C4–Ni(s)": [1.92, 1.96, 2.03], "H5–Ni(s)": [1.81], "O10–Ni(s)": [1.86, 1.91, 2.08]}, "own_bonds_Å": {"C1–N2": 1.29, "N2–C3": 1.36, "C3–C4": 1.42, "C3–C6": 1.49}, "bader_charge_e": -1.42, "bader_charges_e": {"C1": 0.25, "N2": -1.17, "C3": 0.5, "C4": -0.56, "C6": 0.04, "O10": -0.94}, "work_function_eV": {"clean": 5.33, "with_it": 4.94}, "d_band_centre_of_the_bonded_atoms_when_clean_eV": -1.46, "moment_of_the_cell_μB": {"clean": 41.45, "with_it": 40.05}, "largest_move_of_a_slab_atom_Å": 0.14, "wavenumbers_cm-1": "1681i 61 72 155 198 224 262 317 335 376 408 419 459 511 548 598 800 889 971 989 1190 1272 1339 1350 1382 1416 1437 2944 2994 3043", "structure_Å": "C1 0.00 0.00 1.29; N2 0.44 -0.29 2.47; C3 1.60 -1.00 2.59; C4 2.28 -1.36 1.39; H5 3.70 -1.50 1.62; C6 2.09 -1.33 3.95; H7 2.29 -0.41 4.52; H8 3.02 -1.92 3.91; H9 1.33 -1.90 4.51; O10 4.95 -1.53 1.33; Ni(s) -1.29 -0.65 0.10; Ni(s) 1.20 -0.67 -0.09; Ni(s) -0.07 1.47 0.12; Ni(s) 2.38 -2.81 0.14; Ni(s) 3.61 -0.57 0.07; Ni(s) 6.14 -0.65 0.12; Ni(s) 4.92 -2.88 0.05"}}, "run_times": ["a search for a fragment's poses with the learned potential PET-MAD (73 atoms): 841 s on 16 vCPUs (Intel Xeon).", "a search for a step's saddles with the learned potential PET-MAD (74 atoms): 1,415 s on 16 vCPUs (AMD EPYC).", "rev-vdW-DF2 search for a saddle and its ends in our DFT code, with the learned potential PET-MAD choosing the steps (74 atoms): 2,229 s on 16 vCPUs (AMD EPYC).", "rev-vdW-DF2 relaxation of a slab in our DFT code (64 atoms): 78 s on 16 vCPUs (AMD EPYC).", "rev-vdW-DF2 single point on a slab in our DFT code, with a search for lower electronic states, 3 runs (64 to 74 atoms): 123 to 237 s each on 16 vCPUs (AMD EPYC).", "r²SCAN+rVV10 single point on a slab in our DFT code, with a search for lower electronic states, 2 runs (64 to 74 atoms): 859 to 1,038 s each on 16 vCPUs (AMD EPYC, Intel Xeon).", "optB88-vdW single point on a slab in our DFT code, with a search for lower electronic states, 2 runs (64 to 74 atoms): 463 to 802 s each on 16 vCPUs (Intel Xeon).", "RPBE single point on a slab in our DFT code, with a search for lower electronic states, 2 runs (64 to 74 atoms): 187 to 294 s each on 16 vCPUs (Intel Xeon).", "searches for saddles and their ends with a learned potential, and not DFT (74 atoms): 19 s on one shared H100.", "rev-vdW-DF2 force constants of an adsorbate by finite differences in our DFT code, 2 runs (74 atoms): 848 to 1,525 s each on 16 vCPUs (AMD EPYC, Intel Xeon)."]}